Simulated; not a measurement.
{"material": "amorphous B₆₆H₃₄ at 1.306 g/cm³", "family": "covalent amorphous films", "design": {"base": "B", "second": "H", "second_percent": 34, "third": null, "third_percent": 0, "fourth": null, "fourth_percent": 0, "packing": 65}, "nominal_atomic_percent": {"B": 66.0, "H": 34.0}, "method": "One cell of this glass, which learned potentials quenched from the melt and DFT then relaxed. One cell's values scatter about the glass's. Springs hindered gas molecules from forming while it was hot, and where there is Si they also hinder any O from bonding to C or H. The density is an input. So fast a quench leaves far more dangling bonds than a real film has, and the composition may really crystallise or unmix. VASP then calculated the cells in r²SCAN+rVV10 at one k-point, without spin. A cell counts as relaxed if no force is over 0.15 eV/Å. A learned potential proposes how the ions follow a strain or a field, and directions in which it slides are pinned. That can leave one cell's modulus a fifth too high. The moduli are Voigt's averages, an upper bound. Neighbours are counted within 0.4 Å of the sum of their covalent radii but not across four-membered rings, and their means are over the atoms other than hydrogen. The mean bond length averages each kind of bond's median, and leaves out bonds to hydrogen. The formation energy is from the elements' crystals and molecules, whose runs had their own cutoff and k-meshes, with no correction. The electrons' responses are plain r²SCAN's. The spectrum is of independent electrons on a finer mesh, with the empty bands raised by HSE06's shift. The index is at 633 nm, from ε∞ in a finite field, with that spectrum's dispersion. A defect's absorption can pull a cell's index below √ε∞.", "check_against_measurements": {"summary": "Against measurements on deposited films, at their measured densities, this method's mean error, and its root-mean-square error in a change, were: Young's modulus 15% high and 31% (9 cases, and 4 with no value); index 31% high and 76% (10 cases, and 7 with no value); dielectric constant κ 4% low and 23% (13 cases, and 1 with no value). Over amorphous materials of all sorts, they were 1% high and 2% for 50 bond lengths, and 1% high and 13% for 53 coordination numbers. The index did no better than predicting no change. No formation energy or thermal conductivity was compared.", "properties": {"Young's modulus": {"bar": "missed, with an error in a change of 31%, against a bar of 22% and 143% for predicting no change", "least_change_taken_as_resolved": "37%"}, "dielectric constant κ": {"bar": "missed, with an error in a change of 23%, against a bar of 15% and 40% for predicting no change", "least_change_taken_as_resolved": "27%"}, "mean bond length": {"bar": "missed, with an error in a change of 2.7% among films, against a bar of 2% and 22% for predicting no change", "least_change_taken_as_resolved": "4%"}, "mean coordination number": {"bar": "missed, with an error in a change of 13% (15% among films), against a bar of 10% and 69% for predicting no change", "least_change_taken_as_resolved": "17%"}}, "failed": {"refractive index": "an error in a change of 76%, against a bar of 3.5% and 18% for predicting no change"}}, "atoms_in_the_cell": {"B": 86, "H": 44}, "density_g_per_cm3": 1.306, "mean_coordination": 5.965, "mean_bond_length_angstrom": 1.786, "formation_energy_ev_per_atom": 0.069, "pressure_gpa": -1.332, "refractive_index": 2.307, "electronic_dielectric_constant": 4.504, "hse06_gap_between_levels_at_gamma_ev": 1.538, "failures": ["It gave no ions' response. The learned potential, which proposes the ions' moves, kept sliding into other minima.", "It gave no elastic constants. The learned potential, which proposes the ions' moves, kept sliding into other minima."], "structure_from_the_learned_potential": {"cubic_cell_side_angstrom": 10.739, "positions_angstrom": {"B": [[9.825, 9.795, 7.57], [8.926, 6.831, 5.856], [10.019, 6.903, 0.608], [6.226, 5.285, 10.201], [7.564, 6.351, 9.871], [0.212, 10.179, 2.85], [7.354, 7.201, 6.572], [6.029, 6.7, 5.57], [6.529, 3.67, 0.108], [8.644, 5.735, 8.681], [0.827, 9.956, 0.057], [8.495, 9.402, 10.036], [5.771, 0.288, 10.659], [6.427, 5.507, 6.831], [0.041, 6.746, 2.224], [5.329, 5.129, 5.394], [1.668, 3.163, 7.886], [0.314, 2.854, 6.688], [6.758, 10.341, 7.973], [9.472, 9.583, 1.945], [2.028, 2.495, 6.393], [0.875, 5.734, 6.556], [6.905, 10.049, 9.78], [8.031, 4.468, 3.94], [7.722, 3.388, 5.231], [1.602, 7.526, 2.316], [7.785, 4.991, 0.497], [7.526, 8.119, 9.622], [10.566, 4.355, 6.005], [5.983, 8.932, 8.752], [9.524, 4.122, 0.08], [7.484, 7.318, 4.826], [0.241, 4.263, 7.797], [8.956, 4.725, 5.546], [2.777, 5.714, 6.818], [4.134, 10.522, 10.12], [0.169, 8.29, 10.578], [0.042, 8.385, 3.167], [10.317, 8.136, 8.011], [10.055, 8.117, 5.203], [9.848, 9.817, 0.12], [5.497, 0.8, 7.809], [8.62, 5.996, 4.375], [1.465, 10.392, 1.635], [9.755, 4.467, 9.059], [6.348, 4.062, 4.326], [9.362, 9.636, 5.849], [3.038, 3.194, 5.251], [5.363, 9.295, 10.366], [8.78, 8.684, 8.424], [8.037, 3.935, 8.5], [2.223, 5.982, 5.195], [9.383, 7.785, 2.086], [1.623, 9.162, 2.861], [7.314, 2.567, 9.647], [8.154, 9.702, 7.117], [1.081, 3.237, 4.966], [0.796, 5.045, 4.749], [1.911, 1.488, 7.742], [3.604, 4.878, 5.489], [6.252, 3.889, 9.159], [6.61, 1.024, 9.217], [4.25, 9.172, 8.946], [4.006, 0.118, 8.411], [1.878, 4.863, 8.07], [10.565, 7.133, 6.593], [7.743, 4.32, 6.695], [6.247, 3.871, 6.053], [0.181, 8.908, 6.482], [4.864, 1.202, 9.432], [5.067, 9.848, 7.485], [2.852, 3.971, 6.86], [1.819, 8.687, 0.973], [2.377, 4.478, 4.243], [9.202, 5.746, 10.339], [1.039, 7.012, 0.76], [6.88, 5.365, 8.524], [8.977, 6.972, 7.616], [10.576, 0.118, 1.255], [6.666, 5.844, 4.022], [9.164, 8.391, 0.576], [10.6, 5.813, 3.624], [9.567, 7.182, 3.608], [8.137, 3.074, 0.378], [9.065, 2.919, 9.63], [7.266, 8.348, 7.749]], "H": [[8.25, 2.402, 1.352], [5.743, 3.421, 3.533], [9.268, 10.513, 5.056], [10.383, 3.992, 0.9], [5.729, 3.325, 0.916], [0.289, 7.962, 9.163], [5.33, 3.552, 8.501], [8.448, 9.973, 2.418], [2.88, 8.573, 0.467], [4.896, 9.415, 6.396], [2.48, 9.302, 3.671], [1.057, 0.789, 8.147], [7.721, 5.436, 1.592], [9.697, 1.971, 9.289], [3.26, 10.709, 0.133], [10.174, 0.056, 8.096], [8.501, 4.053, 2.932], [5.155, 7.508, 5.594], [6.262, 6.242, 2.975], [2.337, 0.45, 1.671], [2.162, 5.369, 9.099], [2.518, 6.911, 2.738], [5.369, 8.481, 0.5], [5.609, 3.058, 6.612], [8.145, 3.3, 7.419], [10.242, 1.252, 1.212], [2.974, 0.58, 7.815], [0.022, 0.156, 3.773], [5.456, 1.549, 6.903], [3.806, 2.4, 4.832], [2.387, 7.089, 4.804], [4.367, 2.241, 9.702], [5.955, 0.722, 1.012], [5.235, 5.826, 10.581], [1.674, 6.185, 0.197], [1.326, 10.376, 9.816], [10.29, 1.948, 6.772], [8.132, 2.269, 5.253], [1.287, 9.311, 6.338], [0.626, 2.487, 4.159], [3.396, 6.547, 7.381], [3.427, 8.32, 8.87], [7.448, 8.351, 4.246], [2.605, 4.452, 3.074]]}}, "structure_relaxed_by_dft": {"cubic_cell_side_angstrom": 10.739, "positions_angstrom": {"B": [[9.686, 9.706, 7.463], [9.016, 7.092, 5.905], [10.023, 6.963, 0.547], [6.269, 5.505, 9.922], [7.732, 6.36, 9.811], [10.694, 10.169, 2.9], [7.255, 6.768, 6.958], [5.989, 6.377, 5.711], [6.316, 3.881, 10.536], [8.911, 5.654, 8.666], [0.745, 10.066, 0.148], [8.42, 9.623, 10.0], [5.674, 0.538, 10.581], [6.626, 5.068, 6.734], [10.736, 6.805, 2.191], [5.5, 4.794, 5.295], [1.896, 2.929, 7.763], [0.287, 2.713, 7.092], [6.583, 10.413, 7.94], [9.233, 9.67, 1.879], [1.523, 2.858, 6.046], [1.101, 5.735, 6.402], [6.848, 10.294, 9.705], [8.24, 4.463, 3.895], [7.971, 3.126, 4.969], [1.551, 7.621, 2.387], [7.661, 5.037, 0.412], [7.781, 8.106, 9.816], [0.117, 4.117, 5.869], [5.923, 9.013, 8.847], [9.337, 4.052, 0.191], [7.434, 7.114, 5.139], [0.454, 4.034, 8.135], [9.182, 4.407, 5.425], [2.915, 5.66, 6.774], [4.077, 10.605, 10.237], [0.076, 8.428, 10.704], [10.724, 8.351, 3.286], [10.39, 8.157, 8.006], [10.216, 8.103, 5.109], [9.783, 9.887, 0.124], [5.226, 0.753, 7.701], [8.729, 5.986, 4.54], [1.288, 10.498, 1.756], [9.855, 4.334, 9.212], [6.565, 3.892, 4.176], [9.238, 9.321, 5.797], [2.943, 3.144, 5.107], [5.399, 9.507, 10.456], [8.744, 8.599, 8.42], [8.207, 3.928, 8.415], [2.495, 5.944, 5.126], [9.27, 7.83, 2.075], [1.467, 9.253, 2.971], [7.17, 2.72, 9.414], [7.992, 9.669, 7.323], [1.322, 3.377, 4.432], [0.995, 5.101, 4.647], [2.778, 1.77, 8.81], [3.762, 4.707, 5.447], [6.253, 4.118, 8.779], [6.402, 1.209, 9.03], [4.181, 9.184, 9.17], [3.785, 0.049, 8.501], [1.992, 4.793, 8.012], [0.018, 7.115, 6.551], [7.999, 3.993, 6.493], [6.518, 3.448, 5.863], [0.205, 8.943, 6.454], [4.653, 1.253, 9.288], [4.892, 9.759, 7.586], [2.937, 3.9, 6.762], [1.791, 8.845, 1.149], [2.618, 4.522, 4.065], [9.282, 5.697, 10.372], [1.028, 7.171, 0.787], [7.199, 5.501, 8.372], [9.327, 6.846, 7.602], [10.402, 0.184, 1.329], [6.759, 5.709, 4.12], [9.027, 8.425, 0.519], [10.702, 5.842, 3.578], [9.535, 7.041, 3.46], [7.828, 3.142, 0.274], [8.924, 2.865, 9.68], [7.117, 7.998, 8.11]], "H": [[7.724, 2.417, 1.211], [5.976, 3.346, 3.298], [8.753, 9.994, 4.944], [10.095, 3.841, 1.089], [5.344, 3.561, 0.407], [0.348, 8.141, 9.076], [5.283, 3.793, 8.15], [8.177, 10.096, 2.239], [2.882, 8.788, 0.709], [4.64, 9.245, 6.546], [2.237, 9.477, 3.85], [2.135, 1.638, 9.805], [7.482, 5.492, 1.491], [9.522, 1.854, 9.485], [3.228, 0.09, 0.27], [9.988, 0.07, 7.798], [8.723, 4.339, 2.813], [5.088, 7.141, 5.805], [6.344, 6.215, 3.128], [2.11, 0.607, 1.879], [2.461, 5.224, 9.021], [2.48, 7.009, 2.773], [5.522, 8.806, 0.674], [5.892, 2.619, 6.392], [8.401, 3.166, 7.395], [10.069, 1.324, 1.312], [2.644, 0.488, 8.096], [10.454, 0.118, 3.839], [4.953, 1.38, 6.743], [3.605, 2.16, 4.976], [2.758, 7.037, 4.752], [3.983, 2.36, 9.327], [5.884, 1.069, 0.88], [5.29, 6.161, 10.102], [1.713, 6.367, 0.244], [1.297, 10.504, 9.938], [10.215, 1.851, 7.062], [8.323, 2.009, 4.76], [1.226, 9.546, 6.361], [0.76, 2.659, 3.67], [3.582, 6.474, 7.324], [3.413, 8.275, 9.192], [7.225, 8.202, 4.704], [2.96, 4.658, 2.936]]}}, "run_times": ["melt and quenches on learned NEPs in LAMMPS, and an anneal on PET-MAD-S 1.6, 6 runs (130 to 132 atoms): 7,586 to 12,873 s each on 4 vCPUs (AMD EPYC).", "r²SCAN+rVV10 relaxation in VASP, 4 runs (130 to 132 atoms): 491 to 1,423 s each on 16 vCPUs (AMD EPYC, Intel Xeon).", "r²SCAN response to a field in VASP, 3 runs (130 to 132 atoms): 915 to 1,431 s each on 16 vCPUs (AMD EPYC).", "r²SCAN response to a field in VASP (again, by damped steps, as the Born charges had missed their sum rule), 3 runs (130 to 132 atoms): 2,163 to 4,409 s each on 16 vCPUs (AMD EPYC).", "r²SCAN+rVV10 force constants in VASP, with no result: 401 s on 16 vCPUs (AMD EPYC).", "r²SCAN+rVV10 elastic constants in VASP, with no result: 298 s on 16 vCPUs (Intel Xeon).", "HSE06 levels in VASP, 3 runs (130 to 132 atoms): 72 to 78 s each on 16 vCPUs (AMD EPYC, Intel Xeon).", "r²SCAN optical spectrum in VASP, 3 runs (130 to 132 atoms): 284 to 379 s each on 16 vCPUs (AMD EPYC).", "r²SCAN+rVV10 force constants in VASP, 2 runs (132 atoms): 1,042 to 1,216 s each on 16 vCPUs (AMD EPYC).", "r²SCAN+rVV10 elastic constants in VASP, 3 runs (130 to 132 atoms): 688 to 1,419 s each on 16 vCPUs (AMD EPYC, Intel Xeon)."]}